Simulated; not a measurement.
{"fragment": "CCHCHCO", "formula": "C4H2O", "face": "Rh(111)", "about": "Part of a network of reactions for the thermal atomic layer deposition of Rh on itself. The slab was cut from the crystal at rev-vdW-DF2's lattice (a = 3.811 Å), and is 6.6 Å thick, with its lowest 50% of atoms held. In rev-vdW-DF2's tests of this slab with Cl, CO and an adatom, a finer k-mesh than the energies' moved an energy of adsorption by up to 0.01 eV (0.6%), a wider cell (where the site was the same) by 0.04 eV (2.1%), and more held layers by 0.06 eV (3.0%), where the percentages are of those energies' mean size. The clean slab has no moment in rev-vdW-DF2, but r²SCAN+rVV10 has a magnetic state that is 3 meV an atom lower, which isn't used.", "method": "Plane-wave PAW DFT. rev-vdW-DF2 made the structures and vibrations, from starts that learned potentials proposed, and r²SCAN+rVV10, optB88-vdW and RPBE are single points on those structures. optB88-vdW is close kin to rev-vdW-DF2, so their agreement shows little, and RPBE has no dispersion, so it binds large fragments too weakly. A star marks what is adsorbed. Each fragment is alone in its cell on a clean face, where a film that grows is crowded and rough. Energies are electronic, with no zero-point energy unless they say so. The slab is Rh64, with its lowest 32 atoms held, in a cell of 1.01 nm² by 25 Å, with a dipole correction. Its k-mesh is 2×2 shifted for structures and 3×3 shifted for energies, which are extrapolated from a Gaussian smearing of 0.2 eV. Each energy had a search for lower electronic states. rev-vdW-DF2's also tested for a magnet, and the other methods have spin only where it found one. Free molecules and solids were relaxed in rev-vdW-DF2 too, in cells and meshes of their own, and each method has one cutoff for them and the slab. Atoms count as bonded within 1.22 times the sum of their covalent radii plus 0.1 Å, and hollows of different stacking aren't told apart. Wavenumbers are with the slab held still, so by the reduced mass the stretch of a bond to one of its atoms is too low, by up to about half where that atom is much the lighter.", "search": "The learned potential PET-MAD relaxed 64 starts, which were made by docking it at random sites. It then tried 32 changes to the lowest. Another learned potential relaxed 96 more starts. DFT relaxed 5 of the proposed structures.", "known_errors": ["Against 9 binding energies of H, O and small molecules on Ru, Rh and Ir, derived from measurements, the mean absolute error was 0.33 eV (29% of the mean size) in rev-vdW-DF2, 0.49 (43%) in r²SCAN+rVV10, 0.33 (29%) in optB88-vdW and 0.29 (25%) in RPBE. In rev-vdW-DF2, all of them were too strong. RPBE's error is mostly that of NH₃ and two alkanes, which it binds too weakly or not at all. In rev-vdW-DF2, 7 differences between them of over 0.2 eV (0.61 on average) were 25% off, and 100% had the right sign. So rev-vdW-DF2 missed our pass mark (0.2 eV and 25%, with differences under 50% off and 85% right in sign). Trends between faces are barely tested. No measured case had a halogen, a precursor or a large ligand, or was on Mo or a compound.", "A random 75 early fragments were searched again, about three times as hard and from another seed. In rev-vdW-DF2 that found a state over 0.1 eV lower (3% of a mean formation energy) in 6 of them, by at most 0.8 eV. The larger ones among them had had about 50 to 65 starts on PET-MAD, where later ones have 112."], "first_starts_that_became_something_else_on_PET-MAD": {"cyclo[C(O)CCHCH]*": 1}, "formation_energy_eV": {"reaction": "4 CH4(g) + H2O(g) → CCHCHCO* + 8 H2(g)", "rev-vdW-DF2": 4.18, "r²SCAN+rVV10": 4.57, "optB88-vdW": 4.28, "RPBE": 5.92, "range": "1.74 eV, 37% of their mean size (0.39 eV without RPBE)", "signs": "agree"}, "in_rev-vdW-DF2": {"bonded": "C to 3 Rh (×2); C to 1 Rh (×2); O to 1 Rh", "bonds_to_the_slab_Å": {"C1–Rh(s)": [1.94, 2.01, 2.03], "C2–Rh(s)": [2.2], "C4–Rh(s)": [2.3], "C6–Rh(s)": [2.08, 2.17, 2.42], "O7–Rh(s)": [2.11]}, "own_bonds_Å": {"C1–C2": 1.43, "C2–H3": 1.09, "C2–C4": 1.45, "C4–H5": 1.09, "C4–C6": 1.44, "C6–O7": 1.28}, "bader_charge_e": -0.69, "bader_charges_e": {"C1": -0.33, "C2": -0.05, "H3": 0.08, "C4": -0.05, "H5": 0.08, "C6": 0.59, "O7": -1.0}, "work_function_eV": {"clean": 5.43, "with_it": 5.08}, "d_band_centre_of_the_bonded_atoms_when_clean_eV": -1.77, "largest_move_of_a_slab_atom_Å": 0.18, "wavenumbers_cm-1": "150 204 227 325 342 354 442 494 502 549 702 760 838 973 1038 1125 1249 1305 1408 3063 3077", "poses_and_their_eV_above_it_on_the_structures_mesh": [["C to 3 Rh (×2); C to 1 Rh (×2); O to 1 Rh", 0.0], ["C to 3 Rh (×2); C to 1 Rh (×2); O to 1 Rh", 0.04], ["C to 3 Rh; C to 1 Rh; O to 1 Rh", 0.11], ["C to 3 Rh; C to 1 Rh (×3)", 0.5], ["C to 3 Rh; C to 1 Rh; C to 2 Rh; O to 1 Rh", 0.51]], "structure_Å": "C1 0.00 0.00 1.26; C2 -1.14 -0.16 2.12; H3 -1.27 -1.01 2.80; C4 -1.93 1.05 2.26; H5 -2.69 1.16 3.04; C6 -1.30 2.21 1.67; O7 -1.38 3.43 2.07; Rh(s) -1.41 -0.78 0.02; Rh(s) 0.01 1.67 0.15; Rh(s) 1.38 -0.75 0.12; Rh(s) -2.73 1.58 0.17; Rh(s) -1.35 4.01 0.04"}, "run_times": ["a search for a fragment's poses with the learned potential PET-MAD (71 atoms): 249 s on 16 vCPUs (AMD EPYC).", "relaxations with a learned potential, and not DFT (71 atoms): 17 s on one shared H100.", "rev-vdW-DF2 relaxation of a slab, 6 runs (64 to 71 atoms): 27 to 96 s each on 16 vCPUs (AMD EPYC).", "rev-vdW-DF2 single point on a slab, with a search for lower electronic states, 3 runs (64 to 71 atoms): 18 to 275 s each on 16 vCPUs (AMD EPYC).", "r²SCAN+rVV10 single point on a slab, with a search for lower electronic states, 2 runs (64 to 71 atoms): 101 to 229 s each on 16 vCPUs (AMD EPYC).", "optB88-vdW single point on a slab, with a search for lower electronic states, 2 runs (64 to 71 atoms): 40 to 50 s each on 16 vCPUs (AMD EPYC).", "RPBE single point on a slab, with a search for lower electronic states, 2 runs (64 to 71 atoms): 29 to 49 s each on 16 vCPUs (AMD EPYC).", "rev-vdW-DF2 force constants of an adsorbate by finite differences in the DFT code, 2 runs (71 atoms): 240 to 342 s each on 16 vCPUs (AMD EPYC)."]}